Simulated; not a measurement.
{"formula": "LaCu2Zn", "space_group": "R-3m", "property": "Bader charges", "method": {"name": "r²SCAN, with Bader's analysis of the density", "program": "our DFT code", "known_error": "In our tests on over 100 crystals, our DFT code's and VASP's mean charges of an element differed by 0.01 e in the median, and by about 0.3 e at most, in perchlorates, where our DFT code's match a calculation with all the electrons."}, "notes": ["A Bader charge is not an oxidation state: in a salt it's usually smaller, and in an alloy it also counts how the atoms share the space.", "Our own script averages the atoms' charges, and gives any maximum of the density on a bond between two like atoms of a non-metal or metalloid to those atoms.", "Electrons between the atoms, as in an electride, count as an atom's unless the density has a maximum there."], "values": {"mean_charges_e": {"La": 1.36, "Cu": -0.59, "Zn": -0.17}, "mean_basin_volumes_Å3": {"La": 24.3, "Cu": 17.7, "Zn": 17.4}}, "structure": {"cell": {"a": 4.285, "c": 14.569}, "sites": [["La", "3a", 0, 0, 0], ["Cu", "6c", 0, 0, 0.1975], ["Zn", "3b", 0, 0, 0.5]], "relaxed_in": "r²SCAN", "starting_structure": "a calculated one from the Alexandria database"}, "ground_state": {"method": "r²SCAN", "program": "our DFT code", "energy_above_hull_meV_per_atom": 19, "magnetic_order": "none"}, "run_times": {"this_property": ["Our DFT code, r²SCAN single point with Bader charges (4 atoms, 3,125 k-points): 50 s on 4 vCPUs (Intel Xeon)."]}}